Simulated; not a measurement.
{"formula": "Mn2HfGe4O12", "space_group": "P4/nbm", "property": "magnetocrystalline anisotropy and orbital moments", "method": {"name": "r²SCAN with spin–orbit coupling, in the projected form, by second variation, without the spins' canting", "program": "dft", "known_error": "On insulators with first-row d³ or high-spin d⁵ ions in our tests, it missed the measured anisotropy by up to 0.35 meV per magnetic atom. On eight of those in the DFT code, second variation missed by up to 0.13 meV, which was half of that crystal's measured value, and gave the wrong sign for one with a tiny anisotropy. r²SCAN has no unique form for spins that can tilt. On 60 random magnets with small cells, in the DFT code but with older PAW data and coarser k-meshes, the spin–orbit part in its multicollinear form, which we trust less, differed from the projected form's by a median of 21%, and had the other sign for 6."}, "notes": ["In the calculated order, spins are opposed in all of the Mn–Mn pairs at 4.83 Å and in none at 4.86 Å. The real crystal's pattern can be another.", "Spin–orbit coupling is added to the collinear state by second variation. In r²SCAN the spin moments within atomic spheres are Mn ±4.19 μB. This calculation leaves out the U, so its moments and gap differ from the ground state's. Without spin–orbit coupling, and on a rough k-mesh, the gap is about 1.7 eV.", "The anisotropy is for 0 K, and includes the dipolar energy.", "The remaining notes are on the crystal's structure and ground state.", "In our tests on oxides of divalent Mn or Ni, the gap in r²SCAN with a U was mostly too narrow, by up to 1.8 eV.", "r²SCAN+U can choose the wrong magnetic order, or give one to a crystal that really has none."], "caution": "Some of these results are doubtful; see the notes after them.", "values": {"anisotropy_constant_MJ_per_m3": 0.076, "anisotropy_energy_meV_per_magnetic_atom": 0.054, "easy_axis": "c", "direction_is_clear_of_the_known_error": false}, "structure": {"origin_choice": 2, "cell": {"a": 9.665, "c": 4.861}, "sites": [["Mn", "4e", 0, 0, 0], ["Hf", "2a", 0.25, 0.25, 0], ["Ge", "8l", 0.5156, 0.25, 0.5], ["O", "8m", 0.126, 0.874, 0.337], ["O", "16n", 0.074, 0.1687, 0.2365]], "relaxed_in": "r²SCAN+U (U = 1.7 eV on Mn)", "starting_structure": "a guess, made by putting other elements into another crystal's structure, and relaxing or resizing it with learned potentials"}, "ground_state": {"method": "r²SCAN+U", "program": "dft", "energy_above_hull_meV_per_atom": 0, "magnetic_order": "antiferromagnetic"}, "notes_on_the_results": {"notes": ["The easy axis comes out as c. Spins at right angles to it, along a, cost 0.054 meV per magnetic atom more, so K = 0.076 MJ/m³. In our tests on insulators semilocal functionals have missed by as much as this K, so which direction is easiest is in some doubt.", "In meV per magnetic atom, the energy along a less that along c is made of +0.010 from spin–orbit coupling in second variation and +0.044 from the dipolar fields between the atoms (without a sample's shape). Half the change in each element's spin–orbit energy is Mn +0.013, Hf −0.002, Ge +0.000, O −0.001. That splits what two elements cause together equally between them, and would add up to the first part if second order were exact.", "Orbital moments projected on orthogonalised (Löwdin) atomic orbitals are all under 0.002 μB.", "The dipolar part is summed over the spin density of the run without spin–orbit coupling. It leaves out each atom's field on itself, taking an atom to be all the points that lie nearest to it. With touching spheres as the atoms, it would be +0.043 meV per magnetic atom, in place of +0.044.", "In its projected form, r²SCAN sees the spin density only along the direction that is being tested, so a tilt of the spins away from that direction has no exchange field. Symmetry lets the spins cant when they lie along some of these directions. The projected form leaves out the energy of that canting, which can exceed the whole anisotropy, and reverse its sign. Second variation in the multicollinear form, which includes canting but can also give an ion a false anisotropy, above all one of spin ½, would make the whole energy along a less that along c +0.057 meV per magnetic atom, in place of +0.054.", "The finest k-mesh has 360 points, with a smearing of 0.05 eV. The directions are compared by their free energies at that smearing. The PAW data and the cutoff, of 594 eV, are the defaults of the DFT code."]}, "run_times": {"this_property": ["r²SCAN single point (38 atoms, 45 k-points, spin-polarised): 34 s on 8 vCPUs (Intel Xeon).", "NumPy and SciPy, dipolar sum over the spin density: 51 s on 8 vCPUs (Intel Xeon).", "r²SCAN single point with force-theorem magnetic anisotropy, continued from the converged state, 2 runs (38 atoms, 45 k-points, 360-point k-mesh for the non-self-consistent bands, spin-polarised): 7.2 to 8.5 min each on 8 vCPUs (Intel Xeon).", "Together these used 2.3 vCPU-hours."]}}